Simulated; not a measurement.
{"formula": "BaNi", "space_group": "P6_3/mmc", "property": "relaxed structure and formation energy", "method": {"name": "r²SCAN+rVV10", "program": "dft", "known_error": "On layered crystals in our tests, it missed measured formation enthalpies by 0.08 eV per atom and volumes by 1.9% on average. Its competing phases and elements may have used any of our builds. Put on one zero, their energies agreed within 0.13 meV per atom in nine of ten, but about one magnetic run in fifty ended in another state."}, "notes": ["A learned potential took the relaxation's first steps, and DFT finished it. No distortion of lower symmetry was looked for, except any that an order of spins or orbitals brings, so the crystal may be unstable against one.", "The hull is built from a list of measured and predicted phases of these elements, in the same method. Most of those were relaxed by a learned potential and then loosely by DFT, which in a few left the potential's cell as it was.", "In our tests the cohesive energies of 22 transition metals missed by 0.4 eV per atom on average, and a compound carries its elements' errors in proportion.", "The states at the Fermi level are averaged over about 0.1 eV.", "A label such as Ni1 counts that element's sites, in the structure's order.", "The formation energy is relative to bcc Ba and ferromagnetic fcc Ni."], "caution": "Some of these results are doubtful; see the notes after them.", "values": {"formation_energy_eV_per_atom": 0.039, "energy_above_hull_meV_per_atom": 39, "cohesive_energy_eV_per_atom": 3.53, "band_gap_eV": 0.0, "states_at_fermi_level_per_eV_per_atom": 0.67, "unenhanced_sommerfeld_coefficient_mJ_per_K2_per_mol_of_atoms": 1.58, "density_g_per_cm3": 5.1, "volume_Å3_per_atom": 31.9, "magnetic_order": "antiferromagnetic", "kind_of_order_is_decided_in_this_method": false, "net_moment_μB_per_formula_unit": 0.0, "dimensions_of_bonding": 2, "is_polar": false, "nearest_neighbours_Å": {"Ni–Ni": 2.41, "Ba–Ni": 3.18}, "neighbours": {"Ba": "6 Ni at 3.18 Å", "Ni1": "3 Ni at 2.41 Å and 6 Ba at 3.18 Å", "Ni2": "3 Ni at 2.41 Å and 6 Ba at 3.18 Å"}, "lowest_mixture_of_other_formulas": [{"formula": "Ba", "share_of_atoms": 0.5}, {"formula": "Ni", "share_of_atoms": 0.5}], "energy_above_that_mixture_meV_per_atom": 39}, "structure": {"cell": {"a": 4.182, "c": 16.855}, "sites": [["Ba", "4f", "1/3", "2/3", 0.6276], ["Ni", "2b", 0, 0, 0.25], ["Ni", "2c", "1/3", "2/3", 0.25]], "relaxed_in": "r²SCAN+rVV10", "before_relaxation": {"source": "a calculated one from the Open Quantum Materials Database", "space_group": "P6_3/mmc", "cell": {"a": 4.246, "c": 16.658}, "sites": [["Ba", "4f", "1/3", "2/3", 0.6269], ["Ni", "2b", 0, 0, 0.25], ["Ni", "2c", "1/3", "2/3", 0.25]]}}, "notes_on_the_results": {"notes": ["The strongest bonds, judged by their lengths, form layers, and the shortest contact between those is Ba–Ba at 4.93 Å.", "Another structure of this formula, one built by analogy with a form of BaPd, in space group P6_3/mmc too but with its atoms arranged differently, lies 24 meV per atom above the crystal.", "The relaxed crystal is itself among the listed phases, one from OQMD.", "The magnetic order is undecided, since the lowest states are too close to rank with confidence. DFT often gives a metal weak moments that the real one lacks, so this one's may not be real."]}, "run_times": {"relaxation_and_ground_state": ["The learned potential PET-OMat, first guess at the structure, which DFT may not use (8 atoms): 10 s on 4 vCPUs (AMD EPYC).", "r²SCAN+rVV10 single point, 10 runs (8 atoms): from 11 s (243 k-points, light settings) to 43 s (243 k-points, spin-polarised, light settings) on 4 vCPUs (AMD EPYC), summing to 3.9 min.", "r²SCAN+rVV10 single point, 9 runs (spin-polarised, light settings): from 10 s (8 atoms, 400 k-points) to 62 s (16 atoms, 200 k-points) on 16 vCPUs (AMD EPYC), summing to 4.4 min.", "r²SCAN+rVV10 relaxation, 3 runs (8 atoms, spin-polarised): from 22 s (243 k-points, 6 steps) to 27 s (432 k-points, 5 steps) on 16 vCPUs (AMD EPYC), summing to 75 s.", "r²SCAN+rVV10 single point with band energies (8 atoms, 432 k-points, bands at 96 k-points, spin-polarised): 30 s on 16 vCPUs (AMD EPYC).", "Together these used 1.9 vCPU-hours."]}}